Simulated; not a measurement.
{"formula": "MnIrGe2", "space_group": "C2/m", "property": "magnetic moments under pressure", "method": {"name": "r²SCAN, from cells of slightly less and more volume with the shape and atoms relaxed, at 0 K", "program": "dft", "known_error": "In our tests of r²SCAN on three strongly magnetic metals, the net moment's fall with pressure was within 12% of the measured one in two of them, but three times too small in YFe₂, and in 29 crystals whose d ln m/d ln V was 1 or more, another meta-GGA found no magnetic order in half, and typically differed by a factor of two in the rest."}, "notes": ["The values leave out spin–orbit coupling.", "The remaining notes are on the crystal's structure and ground state.", "r²SCAN can give a metal moments that are too large, or that the real one lacks, and can choose the wrong order."], "caution": "Some of these results are doubtful; see the notes after them.", "values": {"log_moment_slope_with_log_volume": null, "hydrostatic_bulk_modulus_GPa": null}, "structure": {"cell": {"a": 12.227, "b": 4.016, "c": 5.138, "beta": 98.54}, "sites": [["Mn", "2a", 0, 0, 0], ["Mn", "2c", 0, 0, 0.5], ["Ir", "4i", 0.1899, 0, 0.3132], ["Ge", "4i", 0.1909, 0, 0.8124], ["Ge", "4i", 0.4404, 0, 0.7322]], "relaxed_in": "r²SCAN", "starting_structure": "a calculated one from the Alexandria database"}, "ground_state": {"method": "r²SCAN", "program": "dft", "energy_above_hull_meV_per_atom": 127, "magnetic_order": "antiferromagnetic"}, "notes_on_the_results": {"notes": ["Under pressure the cell has a strain that costs next to nothing, so no slope is given.", "Its elastic constants didn't settle whether the structure is mechanically stable, and these results are for it with its symmetry kept."]}, "run_times": {"this_property": ["r²SCAN relaxation in a fixed cell, 7 runs (16 atoms, 384 k-points, spin-polarised): from 86 s (3 steps) to 3.4 min (4 steps) on 16 vCPUs (Intel Xeon), summing to 17 min."]}}